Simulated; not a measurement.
{"film": "amorphous SiBCN with 8% H", "gas": "O₂", "method": "Plane-wave PAW DFT in VASP 6.6.1, at Γ, in fixed periodic cells with one neutral molecule or atom of the gas. The learned potential PET-MAD-S 1.6, with D3, proposed the sites and paths, and chose the optimiser's steps. It knows no spin, so it was shown N₂ in place of O₂. The search can therefore miss places where O₂ takes an electron from the film or reacts with it. Any structure here was then relaxed on r²SCAN+rVV10's own forces, with a cutoff of 400 eV and VASP's standard PAW datasets for most non-metals. Those settings also gave the vibrations, and leave multiple bonds such as N₂'s about 1% too long. Energies are single points at those structures, with more accurate datasets and a cutoff of 600 eV, in r²SCAN+rVV10, rev-vdW-DF2, PBE0-D3(BJ) and r²SCAN. The last lacks long-range dispersion, and any of them may prefer another site or path than the first's. O₂ is held in its triplet. Energies have no zero-point or thermal term, unless they say so.", "cells": "The film is modelled by 5 periodic cells, with no surface, which were chosen from 12 for a low energy and a wide gap. Each was built from chosen groups, with no dangling bond, by Wooten, Winer and Weaire's bond switching on our own rough springs, at a chosen 2.3 g/cm³, so its chemistry is assumed, and a deposited film has more defects. The learned potential PET-MAD-S 1.6 then relaxed each, with or without a brief anneal, and kept whichever of 20 or more local disturbances lowered it, and r²SCAN+rVV10 relaxed it to zero stress. Relaxing them broke a few bonds in four of the five, so their gaps may be those of defects. This case tried 5 of them, with their atoms relaxed again in VASP.", "check_against_measurements": "This case has no verdict of its own. r²SCAN+rVV10's medians, with zero-point energy, were compared with measurements by marks that were set beforehand. Plain, melt-quenched amorphous SiO₂ passes, against silica glass. For He, Ne, H₂, O₂, Ar and N₂ the barriers to diffusion are off by 0.11 eV (14%) on average, and the permeabilities, at 200 to 1,000 °C, by a factor of 5. With Kr too, the permeabilities' activation energies are off by 0.16 eV (19%). Ar's barriers are too high, and O₂'s and N₂'s too low. SiO₂ of ordinary density that was built by bond switching is too open: its permeabilities are about 30 times too high, and their activation energies just miss their mark of 25%. A looser set of four barriers to diffusion, whose real films may differ from these cells, is off by 44%, and misses its mark of 35%. He's in amorphous ZrSiO₄ is within 1%, and water's is too low by under 10% in SiO₂ and by about a quarter in porous SiCOH, but H₂'s in hydrogenated carbon is six times too high. Against membranes that probably have pores or defects, with no mark, the activation energies of He and H₂ in SiC:H are six to eight times too high, and in the most methylated SiCOH, He's is about 20% too high and CO₂'s a third of the measured one. So a deposited film may pass a gas far more easily than these cells do.", "known_errors": "These are of the barrier to permeation in r²SCAN+rVV10, with percentages of the values' mean size. A case's cells scatter by 0.42 eV (37%) on average, as a standard deviation, so a median of five is itself rough. In cells of 22 films, nearly all of light elements, eight k-points or single points in a second code (our DFT code) each moved it by under 0.01 eV (under 1%) on average. Relaxing at the final settings moved it by 0.02 eV (1%), mostly through one cell that fell by a fifth. In the learned potential, eight copies of the cell with one molecule lowered it by 0.04 eV (3%) on average, and by up to 0.12 eV, in the 20 that converged. A harder search from another seed gave the same value, to 0.03 eV, in 24 of 28 cells, a lower one in two, a higher one in one, and no path in one. ", "film_alone": {"atoms_in_a_cell": {"Si": 28, "B": 24, "N": 54, "C": 8, "H": 10}, "density_g_per_cm3": 2.39, "median_gap_at_Γ_eV": {"r²SCAN+rVV10": 2.67, "rev-vdW-DF2": 2.27, "PBE0-D3(BJ)": 4.09, "r²SCAN": 2.69}}, "definitions": "A cell's path is the lowest that was found on which the gas can go on without end, in any one direction, through the periodic film. A window is a narrow place between two voids, and a top is a maximum of the energy along a path. The barrier to permeation is the highest top's energy minus the free gas's, and is negative where the whole path lies below that. The barrier to diffusion is that top's energy minus the cell's lowest site's, for a gas that has come to equilibrium among the sites. The gas has to stay whole, with no new covalent bond, though it may bind to a metal's ion, and H₂O, NH₃, HF and H₂ to any cation. Nothing here includes pinholes, cracks, grain boundaries, pores wider than a cell or transport after a reaction, any of which can carry far more in a real film. The potential searched the windows, dropping any hop in which the gas reacts, and it alone shows that a path joins up. DFT converged those of its tops that could be the highest, and their rivals, and then relaxed to both sides of the highest. A ring is a loop of the film's bonds at that top. The gas is followed in straight lines from the top to the minima on both sides, and may cross the smallest ring well before or after the top, which counts only if that ring is still whole. A larger ring is also named if one was found around the gas at the top. A top's lowest vibration is taken for the one along the path, and is left out. The gas's vibrations are harmonic, with the film held. One whose force constant is negative or under 0.05 eV/Å² is listed as soft, and is raised to that wherever it's used. The film's strain energy is that of its atoms as they stand, with the gas taken away, minus the relaxed film's. Two of the film's atoms count as bonded up to 0.33 Å beyond their covalent radii's sum, but not a metal to a metal, Si or Ge, nor two cations that only share an edge. A bond is listed as broken or made only if their distance also changes by more than 0.5 Å.", "cells_with_a_value": 4, "doubts": ["Some of these results are doubtful; see the notes after them."], "median_barrier_to_permeation_eV": {"r²SCAN+rVV10": 1.04, "rev-vdW-DF2": 1.15, "PBE0-D3(BJ)": 1.21, "r²SCAN": 1.31}, "methods_with_dispersion_agree_on_that": {"on_the_sign": true, "spread_eV": 0.17, "as_a_percent_of_r²SCAN+rVV10's": 16}, "median_barrier_to_diffusion_eV": {"r²SCAN+rVV10": 1.4, "rev-vdW-DF2": 1.48, "PBE0-D3(BJ)": 1.47, "r²SCAN": 1.42}, "r²SCAN+rVV10's_medians_with_the_gas's_zero-point_energy_eV": {"permeation": 1.09, "diffusion": 1.43}, "rough_permeability": {"about": "By transition-state theory at each cell's highest top alone: (kT/h) × (q_top/q_gas) × exp(−E/kT) × L²/(3V) ÷ RT. E is the barrier to permeation with no zero-point energy, L the path's repeat and V the cell's volume. q_top is the partition function of the gas's vibrations there, less the lowest, and q_gas the free ideal gas's in a unit volume, both from the bottoms of their wells. Every method takes r²SCAN+rVV10's vibrations. For a dilute gas, the flux through a film is this times the difference in pressure, divided by the thickness. It leaves out other paths and tops, tunnelling, the film's own motion and any change in the film on heating. It's therefore uncertain by a power of ten at best, and by many where the barrier is high, the film is cold or the cells differ. At 25 °C the median cell's lowest site would be half full at about 1e5 Pa, above which the gas isn't dilute and this may not hold.", "median_log10_of_mol_per_m_s_Pa": {"25 °C": {"r²SCAN+rVV10": -33.8, "rev-vdW-DF2": -35.7, "PBE0-D3(BJ)": -36.8, "r²SCAN": -38.5}, "200 °C": {"r²SCAN+rVV10": -27.0, "rev-vdW-DF2": -28.2, "PBE0-D3(BJ)": -28.9, "r²SCAN": -29.9}, "400 °C": {"r²SCAN+rVV10": -23.5, "rev-vdW-DF2": -24.3, "PBE0-D3(BJ)": -24.8, "r²SCAN": -25.6}}, "r²SCAN+rVV10's_in_each_cell": {"25 °C": [-28.4, -20.7, -39.1, -52.1], "200 °C": [-23.6, -18.5, -30.4, -38.8], "400 °C": [-21.1, -17.3, -25.9, -32.0]}}, "by_cell": {"cell 1": {"search": "The potential tried 71 windows and relaxed 11 hops among 22 sites, in 15,436 force calls. The path repeats after 11.1 Å. DFT was run at 1 of its 4 tops, and at 0 of rival paths.", "highest_top": {"energy_above_the_free_gas_eV": {"r²SCAN+rVV10": 0.72, "rev-vdW-DF2": 0.86, "PBE0-D3(BJ)": 0.86, "r²SCAN": 0.99}, "r²SCAN+rVV10": {"it_is": "a converged saddle", "zero-point_energy_above_the_free_gas's_eV": 0.05, "gas's_wavenumbers_per_cm": [130, 170, 260, 280, 1570], "gas's_bonds_Å": [1.229], "nearest_contacts_Å": "O···H 2.14, O···N 2.51, O···N 2.60, O···N 2.64, O···N 2.72, O···N 2.78", "gas's_Bader_charge": -0.09, "gas's_share_of_its_free_spin": 0.96, "from_its_centre_to_the_untouched_film's_nearest_atom_Å": 1.86, "film's_largest_move_Å": "H 0.44", "film's_strain_energy_eV": 0.22, "film's_bonds_changed": "none", "gas's_atoms_from_its_centre_Å": "O 0.19 -0.48 0.33; O -0.19 0.48 -0.33", "film's_atoms_within_4_Å_of_that_centre": "H 1.51 0.01 -1.53; N 1.32 1.78 1.20; N -1.70 -1.24 -1.57; N 2.44 0.20 -1.17; N -2.75 0.19 0.55; Si -2.45 -1.40 -0.06; Si 2.47 1.56 -0.04; N -1.49 -2.45 0.84; B -2.10 -0.19 -2.45; H -1.61 2.61 1.35; Si 1.31 1.28 2.90; H 0.81 -1.01 3.23; H 1.89 -1.93 -2.24; N 0.47 -0.09 3.49; B -2.95 0.28 1.99; B -3.42 0.98 -0.44; N -1.01 3.33 0.95; N -2.22 -0.62 2.80; Si 0.53 3.24 1.61; Si -2.00 -2.27 2.45; C -3.28 0.70 -1.99; B 3.44 -0.71 -1.71"}}, "barrier_to_diffusion_eV": {"r²SCAN+rVV10": 1.09, "rev-vdW-DF2": 1.18, "PBE0-D3(BJ)": 1.1, "r²SCAN": 1.08}, "the_step_across_that_top_in_r²SCAN+rVV10": {"gas's_move_Å": 6.3, "film's_largest_move_Å": 0.1, "smallest_ring_found_that_the_gas_passes_through": "Si₇B₄N₁₁", "top_above_the_minima_on_its_two_sides,_at_the_relaxations'_settings_eV": [1.09, 1.09]}}, "cell 2": {"search": "The potential tried 71 windows and relaxed 16 hops among 11 sites, in 18,938 force calls. The path repeats after 11.1 Å. DFT was run at 1 of its 4 tops, and at 3 of rival paths.", "highest_top": {"energy_above_the_free_gas_eV": {"r²SCAN+rVV10": 0.31, "rev-vdW-DF2": 0.37, "PBE0-D3(BJ)": 0.54, "r²SCAN": 0.56}, "r²SCAN+rVV10": {"it_is": "a converged saddle", "zero-point_energy_above_the_free_gas's_eV": 0.03, "gas's_wavenumbers_per_cm": [80, 120, 200, 250, 1430], "gas's_bonds_Å": [1.245], "nearest_contacts_Å": "O···H 1.85, O···H 2.30, O···H 2.54, O···N 2.67, O···B 2.74, O···N 2.77", "gas's_Bader_charge": -0.17, "gas's_share_of_its_free_spin": 0.93, "from_its_centre_to_the_untouched_film's_nearest_atom_Å": 1.67, "film's_largest_move_Å": "H 0.17", "film's_strain_energy_eV": 0.09, "film's_bonds_changed": "none", "gas's_atoms_from_its_centre_Å": "O -0.56 -0.27 -0.05; O 0.56 0.27 0.05", "film's_atoms_within_4_Å_of_that_centre": "H -0.70 0.63 1.55; H 2.05 -1.47 0.25; N -0.94 0.83 2.51; N -0.15 -1.51 -2.39; Si -0.24 0.21 -2.81; N 2.06 -1.95 -0.65; H -0.94 -2.70 0.58; Si 0.58 -2.67 -1.24; N -1.97 0.74 -2.33; B 2.66 0.66 -1.65; N 0.80 3.15 -0.48; N -0.28 -3.31 0.09; C 1.60 0.77 -2.82; B 2.17 2.74 -0.08; N 2.98 1.73 -0.73; N 0.18 3.06 1.84; B -0.51 2.18 2.83; B -0.09 3.62 0.51; Si -1.94 -0.47 3.15; N -2.28 -1.93 2.25; B 3.04 -1.65 -1.65"}}, "barrier_to_diffusion_eV": {"r²SCAN+rVV10": 0.69, "rev-vdW-DF2": 0.71, "PBE0-D3(BJ)": 0.79, "r²SCAN": 0.68}, "the_step_across_that_top_in_r²SCAN+rVV10": {"gas's_move_Å": 6.8, "film's_largest_move_Å": 0.1, "smallest_ring_found_that_the_gas_passes_through": "Si₅B₄CN₈", "top_above_the_minima_on_its_two_sides,_at_the_relaxations'_settings_eV": [0.68, 0.62]}}, "cell 3": {"search": "The potential tried 71 windows and relaxed 12 hops among 23 sites, in 15,775 force calls. The path repeats after 11.2 Å. DFT was run at 1 of its 3 tops, and at 0 of rival paths. It found a dip beside the highest, and so searched on beyond that.", "highest_top": {"energy_above_the_free_gas_eV": {"r²SCAN+rVV10": 1.35, "rev-vdW-DF2": 1.44, "PBE0-D3(BJ)": 1.57, "r²SCAN": 1.64}, "r²SCAN+rVV10": {"it_is": "a converged saddle", "zero-point_energy_above_the_free_gas's_eV": 0.05, "gas's_wavenumbers_per_cm": [160, 190, 290, 340, 1470], "gas's_bonds_Å": [1.244], "nearest_contacts_Å": "O···H 1.96, O···H 2.23, O···B 2.32, O···N 2.37, O···H 2.52, O···N 2.54", "gas's_Bader_charge": -0.2, "gas's_share_of_its_free_spin": 0.91, "from_its_centre_to_the_untouched_film's_nearest_atom_Å": 1.31, "film's_largest_move_Å": "H 0.71", "film's_strain_energy_eV": 0.46, "film's_bonds_changed": "none", "gas's_atoms_from_its_centre_Å": "O 0.16 -0.12 0.59; O -0.16 0.12 -0.59", "film's_atoms_within_4_Å_of_that_centre": "H -1.69 0.51 0.58; B 1.81 -1.26 -0.56; N -2.07 1.34 0.12; H 0.18 1.96 -1.78; N 2.13 -0.23 -1.63; C 0.78 -2.48 -0.71; N 2.60 -1.15 0.62; H -0.34 1.25 2.64; N -0.13 2.10 2.09; N -1.57 -1.86 -1.74; N 1.05 2.42 -1.51; N -1.43 -2.55 0.91; B -0.06 -3.05 0.69; B -0.25 -2.46 -1.96; Si -1.50 2.64 1.07; B -3.18 0.78 -0.77; B 3.29 0.14 0.69; Si 2.48 1.55 -1.80; Si 1.62 2.42 2.06; C 2.92 1.15 1.78; B -2.30 -1.08 -2.71; N -2.91 0.14 -2.33; Si -2.10 -3.02 -0.63; N -3.83 -0.37 0.08; Si 0.84 3.79 -0.51; N -0.79 3.89 0.14"}}, "barrier_to_diffusion_eV": {"r²SCAN+rVV10": 1.7, "rev-vdW-DF2": 1.78, "PBE0-D3(BJ)": 1.85, "r²SCAN": 1.75}, "the_step_across_that_top_in_r²SCAN+rVV10": {"gas's_move_Å": 5.1, "film's_largest_move_Å": 0.6, "smallest_ring_found_that_the_gas_passes_through": "Si₂B₅C₂N₅", "top_above_the_minima_on_its_two_sides,_at_the_relaxations'_settings_eV": [0.19, 1.68]}}, "cell 4": {"search": "The potential tried 71 windows and relaxed 12 hops among 19 sites, in 15,745 force calls. The path repeats after 11.2 Å. DFT was run at 1 of its 8 tops, and at 0 of rival paths.", "highest_top": {"energy_above_the_free_gas_eV": {"r²SCAN+rVV10": 2.09, "rev-vdW-DF2": 2.09, "PBE0-D3(BJ)": 2.49, "r²SCAN": 2.38}, "r²SCAN+rVV10": {"it_is": "a converged saddle", "zero-point_energy_above_the_free_gas's_eV": 0.05, "gas's_wavenumbers_per_cm": [310, 350, 380, 440, 950], "gas's_bonds_Å": [1.397], "nearest_contacts_Å": "O···Si 1.92, O···Si 1.95, O···N 2.28, O···N 2.32, O···N 2.47, O···H 2.52", "gas's_Bader_charge": -1.14, "gas's_share_of_its_free_spin": 0.35, "from_its_centre_to_the_untouched_film's_nearest_atom_Å": 0.59, "film's_largest_move_Å": "H 3.03", "film's_strain_energy_eV": 3.86, "film's_bonds_changed": {"broken": {"Si–C": 1, "B–C": 1}}, "gas's_atoms_from_its_centre_Å": "O 0.07 -0.64 0.28; O -0.07 0.64 -0.28", "film's_atoms_within_4_Å_of_that_centre": "Si -0.13 -0.40 -1.88; Si 1.15 -0.58 1.90; N 1.60 0.12 -1.74; N -0.46 0.02 2.44; N -2.02 -0.25 -1.51; B 2.54 0.33 -0.65; N 2.56 -0.34 0.69; B -2.54 -0.81 -0.43; N 0.24 -2.05 -1.88; H 1.07 -2.29 -1.34; Si -2.06 -0.71 2.25; B 0.50 3.19 -0.71; H 1.98 0.50 -2.61; N 1.05 -2.26 2.28; H -0.39 0.56 3.32; C -3.12 -1.20 0.77; N 0.56 2.85 -2.15; C -0.55 0.10 -3.67; N -2.90 2.25 0.79; Si -0.54 2.02 -3.18; N -0.73 3.74 -0.09; N -1.38 -3.68 0.36; Si -3.16 0.82 -2.22; N 3.60 1.29 -1.08"}}, "barrier_to_diffusion_eV": {"r²SCAN+rVV10": 2.41, "rev-vdW-DF2": 2.34, "PBE0-D3(BJ)": 2.63, "r²SCAN": 2.39}}}, "notes_on_the_results": {"doubts": ["The gas broke up or bonded to the film in r²SCAN+rVV10's runs at 6 of 24 sites and tops. Those runs are left out. Many starts force it into tight places, so that share isn't a likelihood. Such a reaction could hold it more tightly, or carry it through in another form. A path also has to go round any hop in which it reacts, which can make the barrier far higher.", "There is no value in cell 5. r²SCAN+rVV10 was run at 3 of the proposed tops, which left no path whose highest top it had converged. The gas reacted at 3.", "A cell with no path may be one of the higher ones, which would leave the medians too low.", "At cell 1's lowest site, the film has settled 0.04 eV below its first form, even with the gas taken out, so that energy counts from the settled film.", "At cell 2's highest top, r²SCAN+rVV10's gap is only 0.28 eV, so another electronic state may be lower.", "In r²SCAN+rVV10 the gas reacts with the film on its way down from cell 4's highest top. That top is still counted, but the gas wouldn't stay whole on that path.", "At cell 4's highest top, the film has settled 0.22 eV below its first form, even with the gas taken out, so that energy counts from the settled film.", "At cell 4's highest top, the gas has taken 1.1 of an electron, so it's partly an ion, which semilocal functionals tend to favour.", "At cell 4's highest top, some of the gas's spin has passed to the film.", "At cell 4's highest top, r²SCAN+rVV10's gap is only 0.16 eV, so another electronic state may be lower."]}, "run_times": ["r²SCAN+rVV10 relaxation and vibrations of the free gas, in VASP (2 atoms): 442 s on 16 vCPUs (AMD EPYC).", "single points in r²SCAN+rVV10, then rev-vdW-DF2, then r²SCAN, then PBE0-D3(BJ), in VASP, 17 runs (2 to 126 atoms): 340 to 10,265 s each on 16 vCPUs (AMD EPYC, Intel Xeon).", "r²SCAN+rVV10 relaxation of the film alone, in VASP, 8 runs (124 atoms): 172 to 657 s each on 16 vCPUs (AMD EPYC, Intel Xeon).", "the search for sites and paths with the learned potential PET-MAD-S 1.6, 5 runs (126 atoms): 3,537 to 4,330 s each on 16 vCPUs (AMD EPYC).", "r²SCAN+rVV10 relaxation of the gas at a site, in VASP, 14 runs (126 atoms): 576 to 17,971 s each on 16 vCPUs (AMD EPYC, Intel Xeon).", "r²SCAN+rVV10 search for the saddle at a top, in VASP, 11 runs (126 atoms): 808 to 14,699 s each on 16 vCPUs (AMD EPYC, Intel Xeon).", "r²SCAN+rVV10 relaxations from both sides of the highest top, in VASP, 5 runs (126 atoms): 572 to 3,829 s each on 16 vCPUs (AMD EPYC, Intel Xeon).", "single points in r²SCAN+rVV10, in VASP, 9 runs (124 atoms): 185 to 366 s each on 16 vCPUs (AMD EPYC, Intel Xeon).", "r²SCAN+rVV10 vibrations of the gas in the held film, in VASP, 9 runs (126 atoms): 996 to 13,459 s each on 16 vCPUs (AMD EPYC, Intel Xeon)."]}